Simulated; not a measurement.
{"material": "AlAs/Ge₀.₉₆₈₇₅Sn₀.₀₃₁₂₅ on GaAs(110)", "family": "junctions between semiconductors of different families", "design": {"substrate": "GaAs", "face": "110", "first": "AlAs", "second": "Ge0.96875Sn0.03125"}, "junction": "AlAs/Ge₀.₉₆₈₇₅Sn₀.₀₃₁₂₅ on GaAs(110)", "substrate": "GaAs", "face": "110", "method": "VASP. Each layer is strained to the substrate's lattice and relaxed in r²SCAN+rVV10. Its band edges are HSE06's, plus the shift that spin–orbit coupling gives the valence edge in r²SCAN. A superlattice of the two, relaxed in r²SCAN, lines them up. An alloy's conduction edge is the centre of its lowest unfolded valley. Its valence edge comes from the centre of its cell's three top levels, split again by the standard three-band formula, with its parents' calculated splitting under this strain and the cell's own strength of spin–orbit coupling.", "check_against_measurements": {"summary": "Against 14 measured junctions between families, the barrier for holes missed by 0.38 eV on average and by up to 0.75. Ten have germanium or its tin alloy as one side, six of them from one laboratory, and all ten steps came out too large in size. Only two join a III–V to a II–VI, and both came out about 0.2 eV too small. The other two, with silicon and copper chloride, came out 0.6 eV too small, and silicon-rich layers were left out of these rules after that was seen. Ten were measured on (001), where the offset depends on the interface's make-up, and all were calculated on (110). Barriers for electrons missed by 0.34 on average, their changes were no better than predicting none, and the gaps weren't scored.", "properties": {"barrier for holes": {"bar": "missed, with values 0.38 eV off on average against a bar of 0.34, though its error in a change is 0.17 where predicting no change has 0.49", "least_change_taken_as_resolved": "0.65 eV"}}, "failed": {"barrier for electrons": "an error in a change of 0.34 eV, against a bar of 0.17 and 0.33 for predicting no change"}}, "limits": "The atoms are at rest and the interfaces abrupt. Each layer is taken as coherent and uniform, whether or not it could be grown so. This method's gaps are mostly too small, by up to about 0.3 eV in cubic III–V compounds, 0.5 in cubic II–VI ones and 0.9 in ZnO, so it can close a narrow gap that is really open. Real interfaces between families mix and dope each other, which is left out. Against the centre of the top levels in cells of 256 atoms, in r²SCAN without spin–orbit coupling, an alloy's valence edge was mostly within 0.04 eV, but up to 0.12 too low in alloys of very unlike anions, whose highest, partly localised level lay up to 0.18 above it. The small cell also mixes the valleys, so the conduction edge can lie 0.3 eV above the cell's lowest level, and is then uncertain by about 0.1.", "definition": "A barrier is the step in energy that a carrier meets in passing from the first layer into the second, as the mean of the superlattice's two interfaces. For electrons it is the second layer's conduction edge less the first's, and for holes the first layer's valence edge less the second's.", "barriers_eV": {"HSE06": {"electrons": -0.056, "holes": -1.331}, "HSE06 with spin–orbit coupling": {"electrons": -0.056, "holes": -1.334}}, "alignment_as_calculated": "of type I, with both carriers in the second layer, though its smaller barrier is near enough to zero for the method's error to change the type", "first_layer": {"material": "AlAs", "cell": "four atoms", "unstrained_a_by_Vegards_law_A": 5.665, "mean_strain_in_plane_percent": -0.25, "strain_along_growth_axis_percent": 0.19, "mean_tensile_stress_in_plane_GPa": -0.4, "mean_bond_lengths_A": {"Al–As": 2.451}, "band_gap_eV": {"HSE06": 2.063, "HSE06 with spin–orbit coupling": 1.969}, "HSE06_valleys_above_conduction_edge_eV": {"X": [0.01, 0.01, -0.0], "Δ": [0.16, 0.16, 0.15], "L": [0.86, 0.86, 0.82, 0.82], "Γ": [0.85]}, "r2SCAN_splitting_of_top_two_valence_bands_eV": 0.02, "structure_before_relaxing": {"cell_A": [[3.996, 0.0, 0.0], [0.0, 5.651, 0.0], [0.0, 0.0, 4.012]], "symbols": ["Al", "As", "Al", "As"], "positions_A": [[0.0, 0.0, 1.003], [0.0, 1.413, 3.009], [1.998, 2.826, 3.009], [1.998, 4.238, 1.003]]}, "structure_after_relaxing": {"cell_A": [[3.996, 0.0, 0.0], [0.0, 5.651, 0.0], [0.0, 0.0, 4.013]], "symbols": ["Al", "As", "Al", "As"], "positions_A": [[-0.0, 0.001, 1.003], [0.0, 1.411, 3.01], [1.998, 2.827, 3.01], [1.998, 4.237, 1.003]]}}, "second_layer": {"material": "Ge0.96875Sn0.03125", "cell": "one special quasirandom structure of 32 atoms", "unstrained_a_by_Vegards_law_A": 5.678, "mean_strain_in_plane_percent": -0.48, "strain_along_growth_axis_percent": 0.33, "mean_tensile_stress_in_plane_GPa": -0.9, "mean_bond_lengths_A": {"Ge–Ge": 2.446, "Ge–Sn": 2.568}, "band_gap_eV": {"HSE06": 0.676, "HSE06 with spin–orbit coupling": 0.579}, "HSE06_valleys_above_conduction_edge_eV": {"L": [0.09, 0.09, 0.0, 0.0], "Γ": [0.05], "Δ": [0.32, 0.32, 0.27], "X": [0.48, 0.48, 0.4]}, "splitting_of_top_two_valence_bands_from_its_parents_under_this_strain_eV": 0.04, "small_cells_own_highest_level_above_the_valence_edge_eV": 0.0, "structure_before_relaxing": {"cell_A": [[7.992, 0.0, 0.0], [0.0, 11.302, 0.0], [0.0, 0.0, 8.053]], "symbols": ["Ge", "Ge", "Ge", "Ge", "Ge", "Ge", "Ge", "Ge", "Ge", "Ge", "Ge", "Ge", "Ge", "Ge", "Ge", "Ge", "Ge", "Ge", "Ge", "Ge", "Ge", "Ge", "Ge", "Ge", "Ge", "Ge", "Ge", "Ge", "Ge", "Sn", "Ge", "Ge"], "positions_A": [[0.0, 0.0, 1.007], [0.0, 1.413, 3.02], [1.998, 2.826, 3.02], [1.998, 4.238, 1.007], [0.0, 0.0, 5.033], [0.0, 1.413, 7.046], [1.998, 2.826, 7.046], [1.998, 4.238, 5.033], [0.0, 5.651, 1.007], [0.0, 7.064, 3.02], [1.998, 8.476, 3.02], [1.998, 9.889, 1.007], [0.0, 5.651, 5.033], [0.0, 7.064, 7.046], [1.998, 8.476, 7.046], [1.998, 9.889, 5.033], [3.996, 0.0, 1.007], [3.996, 1.413, 3.02], [5.994, 2.826, 3.02], [5.994, 4.238, 1.007], [3.996, 0.0, 5.033], [3.996, 1.413, 7.046], [5.994, 2.826, 7.046], [5.994, 4.238, 5.033], [3.996, 5.651, 1.007], [3.996, 7.064, 3.02], [5.994, 8.476, 3.02], [5.994, 9.889, 1.007], [3.996, 5.651, 5.033], [3.996, 7.064, 7.046], [5.994, 8.476, 7.046], [5.994, 9.889, 5.033]]}, "structure_after_relaxing": {"cell_A": [[7.992, 0.0, 0.0], [0.0, 11.302, 0.0], [0.0, 0.0, 8.057]], "symbols": ["Ge", "Ge", "Ge", "Ge", "Ge", "Ge", "Ge", "Ge", "Ge", "Ge", "Ge", "Ge", "Ge", "Ge", "Ge", "Ge", "Ge", "Ge", "Ge", "Ge", "Ge", "Ge", "Ge", "Ge", "Ge", "Ge", "Ge", "Ge", "Ge", "Sn", "Ge", "Ge"], "positions_A": [[-0.0, 0.027, 1.023], [0.0, 1.409, 3.021], [1.981, 2.805, 3.021], [1.982, 4.212, 1.023], [0.0, 0.026, 5.019], [0.0, 1.411, 7.049], [1.998, 2.828, 7.049], [1.982, 4.212, 5.019], [0.0, 5.657, 1.008], [-0.0, 7.061, 3.021], [1.997, 8.477, 3.021], [1.982, 9.91, 1.022], [-0.0, 5.657, 5.035], [-0.0, 7.07, 7.049], [1.914, 8.557, 7.049], [1.982, 9.91, 5.02], [3.996, 0.004, 1.007], [3.996, 1.409, 3.021], [6.011, 2.805, 3.021], [6.01, 4.212, 1.023], [3.996, 0.004, 5.035], [3.996, 1.41, 7.049], [5.994, 2.828, 7.049], [6.01, 4.212, 5.019], [3.996, 5.577, 1.093], [3.996, 7.053, 3.021], [5.995, 8.477, 3.021], [6.01, 9.91, 1.022], [3.996, 5.577, 4.949], [3.996, 7.058, 7.049], [6.078, 8.557, 7.049], [6.01, 9.91, 5.02]]}}, "superlattice_before_relaxing": {"cell_A": [[7.992, 0.0, 0.0], [0.0, 11.302, 0.0], [0.0, 0.0, 32.167]], "symbols": ["Al", "As", "Al", "As", "Al", "As", "Al", "As", "Al", "As", "Al", "As", "Al", "As", "Al", "As", "Al", "As", "Al", "As", "Al", "As", "Al", "As", "Al", "As", "Al", "As", "Al", "As", "Al", "As", "Al", "As", "Al", "As", "Al", "As", "Al", "As", "Al", "As", "Al", "As", "Al", "As", "Al", "As", "Al", "As", "Al", "As", "Al", "As", "Al", "As", "Al", "As", "Al", "As", "Al", "As", "Al", "As", "Ge", "Ge", "Ge", "Ge", "Ge", "Ge", "Ge", "Ge", "Ge", "Ge", "Ge", "Ge", "Ge", "Ge", "Ge", "Ge", "Ge", "Ge", "Ge", "Ge", "Ge", "Ge", "Ge", "Ge", "Ge", "Ge", "Ge", "Ge", "Ge", "Sn", "Ge", "Ge", "Ge", "Ge", "Ge", "Ge", "Ge", "Ge", "Ge", "Ge", "Ge", "Ge", "Ge", "Ge", "Ge", "Ge", "Ge", "Ge", "Ge", "Ge", "Ge", "Ge", "Ge", "Ge", "Ge", "Ge", "Ge", "Ge", "Ge", "Ge", "Ge", "Sn", "Ge", "Ge"], "positions_A": [[0.0, 0.001, 1.003], [0.0, 1.411, 3.01], [1.998, 2.827, 3.01], [1.998, 4.237, 1.003], [0.0, 0.001, 5.017], [0.0, 1.411, 7.023], [1.998, 2.827, 7.023], [1.998, 4.237, 5.017], [0.0, 0.001, 9.03], [0.0, 1.411, 11.037], [1.998, 2.827, 11.037], [1.998, 4.237, 9.03], [0.0, 0.001, 13.044], [0.0, 1.411, 15.05], [1.998, 2.827, 15.05], [1.998, 4.237, 13.044], [0.0, 5.652, 1.003], [0.0, 7.062, 3.01], [1.998, 8.478, 3.01], [1.998, 9.888, 1.003], [0.0, 5.652, 5.017], [0.0, 7.062, 7.023], [1.998, 8.478, 7.023], [1.998, 9.888, 5.017], [0.0, 5.652, 9.03], [0.0, 7.062, 11.037], [1.998, 8.478, 11.037], [1.998, 9.888, 9.03], [0.0, 5.652, 13.044], [0.0, 7.062, 15.05], [1.998, 8.478, 15.05], [1.998, 9.888, 13.044], [3.996, 0.001, 1.003], [3.996, 1.411, 3.01], [5.994, 2.827, 3.01], [5.994, 4.237, 1.003], [3.996, 0.001, 5.017], [3.996, 1.411, 7.023], [5.994, 2.827, 7.023], [5.994, 4.237, 5.017], [3.996, 0.001, 9.03], [3.996, 1.411, 11.037], [5.994, 2.827, 11.037], [5.994, 4.237, 9.03], [3.996, 0.001, 13.044], [3.996, 1.411, 15.05], [5.994, 2.827, 15.05], [5.994, 4.237, 13.044], [3.996, 5.652, 1.003], [3.996, 7.062, 3.01], [5.994, 8.478, 3.01], [5.994, 9.888, 1.003], [3.996, 5.652, 5.017], [3.996, 7.062, 7.023], [5.994, 8.478, 7.023], [5.994, 9.888, 5.017], [3.996, 5.652, 9.03], [3.996, 7.062, 11.037], [5.994, 8.478, 11.037], [5.994, 9.888, 9.03], [3.996, 5.652, 13.044], [3.996, 7.062, 15.05], [5.994, 8.478, 15.05], [5.994, 9.888, 13.044], [-0.0, 0.027, 17.077], [-0.0, 1.409, 19.075], [1.981, 2.805, 19.075], [1.982, 4.212, 17.077], [-0.0, 0.026, 21.073], [-0.0, 1.411, 23.103], [1.998, 2.828, 23.103], [1.982, 4.212, 21.073], [-0.0, 5.657, 17.061], [-0.0, 7.061, 19.075], [1.997, 8.477, 19.075], [1.982, 9.91, 17.076], [-0.0, 5.657, 21.088], [-0.0, 7.07, 23.103], [1.914, 8.557, 23.103], [1.982, 9.91, 21.074], [3.996, 0.004, 17.061], [3.996, 1.409, 19.075], [6.011, 2.805, 19.075], [6.01, 4.212, 17.077], [3.996, 0.004, 21.089], [3.996, 1.41, 23.103], [5.994, 2.828, 23.103], [6.01, 4.212, 21.073], [3.996, 5.577, 17.147], [3.996, 7.053, 19.075], [5.995, 8.477, 19.075], [6.01, 9.91, 17.076], [3.996, 5.577, 21.003], [3.996, 7.058, 23.103], [6.078, 8.557, 23.103], [6.01, 9.91, 21.074], [-0.0, 0.027, 25.133], [-0.0, 1.409, 27.131], [1.981, 2.805, 27.131], [1.982, 4.212, 25.133], [-0.0, 0.026, 29.129], [-0.0, 1.411, 31.16], [1.998, 2.828, 31.16], [1.982, 4.212, 29.129], [-0.0, 5.657, 25.118], [-0.0, 7.061, 27.131], [1.997, 8.477, 27.131], [1.982, 9.91, 25.132], [-0.0, 5.657, 29.145], [-0.0, 7.07, 31.16], [1.914, 8.557, 31.16], [1.982, 9.91, 29.13], [3.996, 0.004, 25.117], [3.996, 1.409, 27.131], [6.011, 2.805, 27.131], [6.01, 4.212, 25.133], [3.996, 0.004, 29.145], [3.996, 1.41, 31.16], [5.994, 2.828, 31.16], [6.01, 4.212, 29.129], [3.996, 5.577, 25.203], [3.996, 7.053, 27.131], [5.995, 8.477, 27.131], [6.01, 9.91, 25.132], [3.996, 5.577, 29.059], [3.996, 7.058, 31.16], [6.078, 8.557, 31.16], [6.01, 9.91, 29.13]]}, "superlattice_after_relaxing": {"cell_A": [[7.992, 0.0, 0.0], [0.0, 11.302, 0.0], [0.0, 0.0, 32.167]], "symbols": ["Al", "As", "Al", "As", "Al", "As", "Al", "As", "Al", "As", "Al", "As", "Al", "As", "Al", "As", "Al", "As", "Al", "As", "Al", "As", "Al", "As", "Al", "As", "Al", "As", "Al", "As", "Al", "As", "Al", "As", "Al", "As", "Al", "As", "Al", "As", "Al", "As", "Al", "As", "Al", "As", "Al", "As", "Al", "As", "Al", "As", "Al", "As", "Al", "As", "Al", "As", "Al", "As", "Al", "As", "Al", "As", "Ge", "Ge", "Ge", "Ge", "Ge", "Ge", "Ge", "Ge", "Ge", "Ge", "Ge", "Ge", "Ge", "Ge", "Ge", "Ge", "Ge", "Ge", "Ge", "Ge", "Ge", "Ge", "Ge", "Ge", "Ge", "Ge", "Ge", "Ge", "Ge", "Sn", "Ge", "Ge", "Ge", "Ge", "Ge", "Ge", "Ge", "Ge", "Ge", "Ge", "Ge", "Ge", "Ge", "Ge", "Ge", "Ge", "Ge", "Ge", "Ge", "Ge", "Ge", "Ge", "Ge", "Ge", "Ge", "Ge", "Ge", "Ge", "Ge", "Ge", "Ge", "Sn", "Ge", "Ge"], "positions_A": [[0.0, -0.004, 1.02], [0.0, 1.317, 3.075], [1.989, 2.719, 3.036], [1.972, 4.146, 1.039], [0.0, -0.101, 5.056], [0.0, 1.324, 7.046], [1.997, 2.739, 7.027], [1.999, 4.155, 5.025], [0.0, -0.085, 9.047], [0.0, 1.325, 11.049], [1.997, 2.737, 11.028], [1.997, 4.149, 9.029], [-0.0, -0.093, 13.048], [-0.0, 1.352, 15.037], [1.997, 2.781, 15.06], [1.997, 4.145, 13.024], [0.0, 5.615, 0.997], [0.0, 6.974, 3.036], [1.995, 8.386, 3.013], [1.983, 9.864, 1.037], [0.0, 5.567, 5.04], [0.0, 6.976, 7.042], [1.998, 8.389, 7.031], [2.001, 9.795, 5.023], [0.0, 5.565, 9.044], [-0.0, 6.977, 11.05], [1.998, 8.391, 11.029], [1.997, 9.803, 9.029], [-0.0, 5.556, 13.05], [-0.0, 7.006, 15.04], [2.0, 8.43, 15.056], [1.997, 9.802, 13.025], [3.996, -0.03, 0.995], [3.996, 1.323, 3.042], [6.003, 2.719, 3.036], [6.02, 4.146, 1.039], [3.996, -0.089, 5.04], [3.996, 1.325, 7.04], [5.995, 2.739, 7.027], [5.992, 4.155, 5.025], [3.996, -0.085, 9.043], [3.996, 1.325, 11.049], [5.995, 2.737, 11.028], [5.995, 4.149, 9.029], [3.996, -0.092, 13.052], [3.996, 1.354, 15.045], [5.994, 2.781, 15.06], [5.995, 4.145, 13.024], [3.996, 5.515, 1.132], [3.996, 6.978, 3.085], [5.997, 8.387, 3.013], [6.009, 9.864, 1.037], [3.996, 5.569, 5.073], [3.996, 6.978, 7.065], [5.994, 8.389, 7.031], [5.991, 9.795, 5.023], [3.996, 5.561, 9.054], [3.996, 6.979, 11.048], [5.994, 8.391, 11.029], [5.994, 9.803, 9.029], [3.996, 5.551, 13.037], [3.996, 7.006, 15.011], [5.992, 8.43, 15.056], [5.994, 9.802, 13.025], [-0.0, 0.001, 17.101], [-0.0, 1.506, 19.026], [1.988, 2.914, 19.058], [2.0, 4.268, 17.026], [-0.0, 0.134, 21.045], [-0.0, 1.509, 23.083], [1.999, 2.923, 23.103], [1.979, 4.296, 21.068], [-0.0, 5.674, 17.117], [-0.0, 7.162, 19.071], [1.996, 8.579, 19.087], [2.003, 9.902, 17.032], [-0.0, 5.745, 21.075], [-0.0, 7.163, 23.088], [1.913, 8.651, 23.102], [1.978, 10.009, 21.078], [3.996, 0.017, 17.121], [3.996, 1.511, 19.07], [6.004, 2.914, 19.058], [5.991, 4.268, 17.026], [3.996, 0.097, 21.079], [3.996, 1.504, 23.091], [5.992, 2.923, 23.103], [6.013, 4.296, 21.068], [3.996, 5.683, 17.082], [3.996, 7.163, 19.026], [5.996, 8.579, 19.087], [5.989, 9.902, 17.032], [3.996, 5.657, 20.944], [3.996, 7.147, 23.053], [6.078, 8.651, 23.102], [6.014, 10.009, 21.078], [-0.0, 0.121, 25.11], [-0.0, 1.504, 27.108], [1.981, 2.903, 27.131], [1.983, 4.31, 25.131], [0.0, 0.133, 29.111], [0.0, 1.44, 31.181], [1.999, 2.852, 31.097], [1.982, 4.324, 29.125], [-0.0, 5.753, 25.102], [0.0, 7.156, 27.113], [1.996, 8.572, 27.132], [1.982, 10.003, 25.131], [-0.0, 5.77, 29.131], [0.0, 7.105, 31.188], [1.921, 8.581, 31.104], [1.981, 10.015, 29.127], [3.996, 0.098, 25.103], [3.996, 1.505, 27.113], [6.01, 2.903, 27.131], [6.009, 4.31, 25.131], [3.996, 0.108, 29.125], [3.996, 1.439, 31.178], [5.993, 2.852, 31.097], [6.009, 4.324, 29.125], [3.996, 5.68, 25.174], [3.996, 7.152, 27.109], [5.996, 8.572, 27.132], [6.009, 10.003, 25.131], [3.996, 5.692, 29.048], [3.996, 7.07, 31.222], [6.071, 8.581, 31.104], [6.01, 10.015, 29.127]]}, "run_times": ["r²SCAN+rVV10 relaxation of a strained layer in VASP, 2 runs (4 to 32 atoms): 49 to 2,249 s each on 16 vCPUs (AMD EPYC, Intel Xeon).", "r²SCAN and HSE06 levels of a strained layer in VASP, 2 runs (4 to 32 atoms): 58 to 3,306 s each on 16 vCPUs (AMD EPYC).", "r²SCAN levels of a strained layer, without and with spin–orbit coupling, in VASP, 2 runs (4 to 32 atoms): 23 to 1,308 s each on 16 vCPUs (AMD EPYC).", "r²SCAN relaxation of the superlattice in VASP (128 atoms): 1,309 s on 60 vCPUs (AMD EPYC)."]}